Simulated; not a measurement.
{"formula": "CuNiMnTe3", "space_group": "P2_1/m", "property": "band gap", "method": {"name": "HSE06, without phonons or spin–orbit coupling", "program": "dft", "known_error": "In our tests HSE06 left no gap in two magnets that are measured to have one of about 1 eV or more."}, "notes": ["The calculation keeps the crystal's symmetry, so it could miss a gap that needs orbitals or charges to order, or atoms to pair.", "The remaining notes are on the crystal's structure and ground state.", "r²SCAN+rVV10 can give a metal moments that are too large, or that the real one lacks, and can choose the wrong order."], "caution": "The crystal's structure or ground state is in some doubt; see the notes after the results.", "structure": {"cell": {"a": 7.436, "b": 3.78, "c": 10.135, "beta": 103.91}, "sites": [["Cu", "2e", 0.0424, 0.25, 0.4266], ["Ni", "2e", 0.5803, 0.25, 0.0814], ["Mn", "2e", 0.2231, 0.25, 0.7029], ["Te", "2e", 0.5828, 0.25, 0.8324], ["Te", "2e", 0.7162, 0.25, 0.4902], ["Te", "2e", 0.9309, 0.25, 0.1639]], "relaxed_in": "r²SCAN+rVV10", "starting_structure": "a calculated one from the Open Quantum Materials Database"}, "values": {"band_gap_eV": 0.0}, "ground_state": {"method": "r²SCAN+rVV10", "program": "dft", "energy_above_hull_meV_per_atom": 71, "band_gap_eV": 0.0, "band_gap_with_spin_orbit_eV": 0.0, "magnetic_order": "ferrimagnetic", "kind_of_order_is_decided_in_this_method": false}, "notes_on_the_results": {"notes": ["Neither spin has a gap at the Fermi level in HSE06.", "The remaining notes are on the crystal's structure and ground state.", "The magnetic order is undecided, since the lowest states are too close to rank with confidence."]}, "run_times": {"this_property": ["HSE06 single point with band energies (12 atoms, 70 k-points, bands at 15 k-points, spin-polarised): 1.8 min on 16 vCPUs (AMD EPYC).", "HSE06 single point with band energies (12 atoms, 70 k-points, bands at 15 k-points, spin-polarised): 79 s on 32 vCPUs (Intel Xeon).", "PBEsol+U single point, 2 runs (12 atoms, 12 k-points, spin-polarised): 9 to 11 s each on 4 vCPUs (Intel Xeon).", "PBEsol+U search for the lowest filling of the orbitals (12 atoms, 12 k-points, spin-polarised, light settings): 75 s on 4 vCPUs (Intel Xeon).", "Together these used 77 vCPU-minutes."]}}